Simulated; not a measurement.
{"formula": "C14H26NiO6", "space_group": "P-1", "property": "band gap", "method": {"name": "HSE06, without phonons or spin–orbit coupling", "program": "dft", "known_error": "In our tests on 44 magnetic insulators of 3d metals, HSE06 missed the measured gap, mostly an edge of absorption, by 0.7 eV on average, and was usually too wide."}, "notes": ["The least direct gap is taken within one spin.", "Excitations within a partly filled d shell can absorb light far below this gap.", "Coordinates of k are in the reciprocal axes of the conventional cell.", "The remaining notes are on the crystal's structure and ground state.", "r²SCAN+rVV10 can choose the wrong magnetic order, or give one to a crystal that really has none."], "caution": "The crystal's structure or ground state is in some doubt; see the notes after the results.", "values": {"band_gap_eV": 4.11, "gap_type": "between opposite spins", "valence_top_at": "zone-boundary point k = (0.5, 0, 0)", "conduction_bottom_at": "zone-boundary point k = (0.5, 0.5, 0.5)", "least_direct_gap_eV": 4.14, "least_direct_gap_at": "zone-boundary point k = (0.5, 0, 0.5)"}, "structure": {"cell": {"a": 5.2, "b": 8.632, "c": 9.044, "alpha": 74.99, "beta": 81.15, "gamma": 76.64}, "sites": [["Ni", "1a", 0, 0, 0], ["H", "2i", 0.0212, 0.5308, 0.3266], ["H", "2i", 0.2149, 0.798, 0.493], ["H", "2i", 0.1817, 0.1874, 0.2649], ["H", "2i", 0.2047, 0.5692, 0.8147], ["H", "2i", 0.2526, 0.5874, 0.4937], ["H", "2i", 0.2277, 0.9124, 0.6834], ["H", "2i", 0.2551, 0.4599, 1.0071], ["H", "2i", 0.3062, 0.1469, 0.4458], ["H", "2i", 0.3749, 0.3174, 0.2994], ["H", "2i", 0.4248, 0.0435, 0.7093], ["H", "2i", 0.4949, 0.7012, 0.3914], ["H", "2i", 0.497, 0.4186, 0.8578], ["H", "2i", 0.4989, 0.855, 0.9478], ["C", "2i", -0.003, 0.3491, 0.7504], ["C", "2i", 0.1378, 0.7604, 0.2818], ["C", "2i", 0.1532, 0.3176, 0.8721], ["C", "2i", 0.2822, 0.7065, 0.4242], ["C", "2i", 0.2825, 0.4505, 0.8874], ["C", "2i", 0.3503, 0.1909, 0.3218], ["C", "2i", 0.4011, 0.9162, 0.7358], ["O", "2i", 0.1526, 0.9016, 0.2], ["O", "2i", 0.1997, 0.1819, 0.9711], ["O", "2i", 0.3384, 0.8619, 0.8985]], "relaxed_in": "r²SCAN+rVV10", "starting_structure": "a measured one from the Crystallography Open Database"}, "ground_state": {"method": "r²SCAN+rVV10", "program": "dft", "energy_above_hull_meV_per_atom": 116, "band_gap_eV": 2.61, "magnetic_order": "ferromagnetic", "kind_of_order_is_decided_in_this_method": false}, "notes_on_the_results": {"notes": ["The valence top is in the minority spin, and the conduction bottom in the other.", "The remaining notes are on the crystal's structure and ground state.", "Its volume ends 7% smaller than in the measured structure from which it began. The calculation leaves out thermal and zero-point expansion.", "The magnetic order is undecided, since the lowest states are too close to rank with confidence."]}, "run_times": {"this_property": ["HSE06 single point with band energies (47 atoms, 24 k-points, bands at 5 k-points, spin-polarised): 39 s on 16 vCPUs (AMD EPYC)."]}}